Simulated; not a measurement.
{"formula": "RbMn2PuCl8", "space_group": "R32", "property": "band gap", "method": {"name": "HSE06, without phonons or spin–orbit coupling", "program": "dft", "known_error": "We have no test on such magnets, and in our tests on four magnetic dioxides of actinides HSE06 missed the measured gap by 0.3 eV on average."}, "notes": ["The least direct gap is taken within one spin.", "HSE06's band edges were sought on its k-mesh, at points where the ground state's bands lie at or near their edges, and where its own levels pointed to a narrower gap. So a place that symmetry doesn't fix is usually taken from those bands, and is only rough.", "Excitations within a partly filled d shell can absorb light far below this gap.", "HSE06 with spin–orbit coupling isn't set up here for magnets.", "Spin–orbit coupling, which is left out, splits a partly filled f shell, and may change this gap markedly.", "Coordinates of k are in the reciprocal axes of the conventional cell.", "The remaining notes are on the crystal's structure and ground state.", "A partly filled 5f shell has several states in r²SCAN, and a calculation can end in one that is up to 0.1 eV per atom above the lowest, with another gap and another ranking of the magnetic orders.", "r²SCAN puts the filled 5f levels of plutonium too high and the empty ones too low, so the real gap may be much wider than r²SCAN's, as it was by 1.5 to 2 eV in our tests of three dioxides.", "The ground state's two gaps alone don't show whether spin–orbit coupling has inverted the bands.", "r²SCAN+U+rVV10 can choose the wrong magnetic order, or give one to a crystal that really has none."], "caution": "The crystal's structure or ground state is in some doubt; see the notes after the results.", "structure": {"cell": {"a": 6.328, "c": 29.181}, "sites": [["Rb", "3a", 0, 0, 0], ["Mn", "6c", 0, 0, 0.2567], ["Pu", "3b", 0, 0, 0.5], ["Cl", "6c", 0, 0, 0.3349], ["Cl", "18f", -0.0107, 0.3469, 0.2268]], "relaxed_in": "r²SCAN+U+rVV10 (U = 1.7 eV on Mn)", "starting_structure": "a calculated one from the Alexandria database"}, "values": {"band_gap_eV": 3.35, "gap_type": "indirect, but nearly direct", "valence_top_at": "near k = (0.33, 0.33, 0)", "conduction_bottom_at": "zone-boundary point k = (0, 0.5, 1)", "least_direct_gap_eV": 3.37, "least_direct_gap_at": "near k = (0.2, 0.4, 1)", "band_gap_with_spin_orbit_eV": null, "sizes_of_the_largest_moments_within_atomic_spheres_μB": {"Pu": 4.74, "Mn": 4.27}}, "ground_state": {"method": "r²SCAN+U+rVV10", "program": "dft", "energy_above_hull_meV_per_atom": 130, "band_gap_eV": 0.77, "band_gap_with_spin_orbit_eV": 0.35, "magnetic_order": "ferromagnetic"}, "notes_on_the_results": {"notes": ["Both edges belong to the majority spin.", "The remaining notes are on the crystal's structure and ground state.", "The ground state's moments on plutonium are the spins alone, without the orbital moments that spin–orbit coupling brings. The real moments on plutonium, and their order, may be quite different, or they may vanish."]}, "run_times": {"this_property": ["HSE06 single point with band energies, 2 runs (12 atoms, 25 k-points, bands at 4 k-points, spin-polarised): 2.0 to 4.5 min each on 16 vCPUs (AMD EPYC).", "PBEsol+U single point, 4 runs (12 atoms, 16 k-points, spin-polarised): 11 s to 2.3 min each on 4 vCPUs (AMD EPYC), summing to 4.6 min.", "PBEsol+U search for the lowest filling of the orbitals (12 atoms, 16 k-points, spin-polarised, light settings): 2.8 min on 4 vCPUs (AMD EPYC).", "Together these used 2.2 vCPU-hours."]}}